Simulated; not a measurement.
{"formula": "ScSe2", "space_group": "C2/m", "property": "point defect", "of": {"defect": "N on Se's site", "site": ["Se", "4i", 0.1872, 0, 0.7228]}, "method": {"name": "r²SCAN supercell at one k-point, searched from several starting structures in PBEsol, corrected for its size, and set against HSE06's band edges", "program": "VASP 6.6.1, with our DFT code for the band edges and the permittivity, and pydefect 0.10.1 for the correction", "known_error": "Twenty-four acceptors' levels were 0.26 eV from measured ones on average, and mostly too deep; formation energies were 0.5 eV off for Schottky and Frenkel pairs, nearly all in halides, and a like calculation of neutral oxygen vacancies was 0.8 eV off."}, "notes": ["Only the nearest neighbours are listed, so longer bonds may be left out."], "caution": "Some of these results are doubtful; see the notes after them.", "values": {"host_band_gap_eV": 0.9, "stable_charges": [0, -1], "further_charges_may_be_stable": true, "transition_levels": [{"charges": "0/-1", "above_valence_band_eV": null, "below_conduction_band_eV": null}], "formation_energy_with_fermi_level_at_valence_band_top_eV": {"0": null, "-1": 2.76}, "formation_energy_with_fermi_level_in_mid_gap_eV": 2.31, "growth_for_these_energies": {"favours_the_defect": "most", "chemical_potentials_from_elements_at_0_K_eV": {"N": -1.03, "Se": 0.0}, "in_equilibrium_with": ["the phases into which the crystal would decompose, in its place", "N₂ gas at 1000 K and 1 bar", "elemental Se"]}}, "structure": {"cell": {"a": 14.258, "b": 3.891, "c": 5.368, "beta": 99.61}, "sites": [["Sc", "4i", 0.1761, 0, 0.2168], ["Se", "4i", 0.1872, 0, 0.7228], ["Se", "4i", 0.459, 0, 0.7884]], "relaxed_in": "r²SCAN", "starting_structure": "a calculated one from the Alexandria database"}, "ground_state": {"method": "r²SCAN", "program": "our DFT code", "energy_above_hull_meV_per_atom": 58, "magnetic_order": "none"}, "notes_on_the_results": {"notes": ["Charges from +1 to −1 were calculated, in a supercell of 48 atoms whose images lie 9.5 Å apart. There, at one mean-value k-point, away from Γ, VASP relaxed ten defect structures with PBEsol, and then, with r²SCAN, the best at each charge that the defect held. A relaxation stops, often at its first step in the second functional, once it is predicted to gain under 4 meV more in the first or 8 meV in the second, and that gain is counted. One that runs out of steps may have up to 50 meV left. The size correction (after Kumagai and Oba) uses a static permittivity of 12 to 24 by axis. Of two sites it is on the one that is lowest at a charge of −1, by 0.24 eV in PBEsol. Its other charges were started only there, and on another site its levels may differ.", "Aligned by the mean electrostatic potential, HSE06's valence-band top lies 0.21 eV below r²SCAN's, and its conduction-band bottom 0.27 eV above r²SCAN's, whose gap is 0.41 eV with the supercell's settings. Unless it is said below, a deep level stays put while those edges move, so its depth changes by that edge's shift.", "The level (0/−1) isn't settled: at a charge of 0, the search for a trapped hole found only one that has at most a quarter of its orbital on any one atom, and whose depth this method can't give. It isn't known whether the defect can turn positive.", "At a charge of −1, it has 4 Sc at 2.13 to 2.17 Å, where Se had 4 Sc at 2.68 to 2.73 Å, and lies 0.5 Å off the site, and 2 Sc atoms have moved 0.6 to 0.7 Å towards the defect's site.", "These energies put the crystal 58 meV per atom above its competing phases of other formulas, so it is taken as level with them, which narrows the chemical potentials' range or fixes them.", "These further numbers aren't settled. At a charge of 0 the search for a trapped hole found one that is bound by 0.10 eV, but only 21% of it lies on its leading atom. The distortion that traps the hole costs 0.18 eV, so that its light would peak at 0.62 eV.", "These numbers aren't settled, and are only for information. With the Fermi level at the valence-band top, the formation energy came out at 2.74 eV or less at a charge of 0. A bound isn't a run's energy, but that of the next charge with a weakly bound carrier added.", "N₂ is taken as no richer than at 1000 K and 1 bar, and all else is at 0 K. No growth is in equilibrium with so unstable a crystal. Its own atoms' chemical potentials are on average 0.06 eV higher than those that are used, and one element's may be many times that, which would shift the formation energies, but not the levels.", "The remaining notes are on the crystal's structure and ground state.", "In r²SCAN, a gap as narrow as this crystal's is often half the real one, or less."]}, "run_times": {"this_property": ["Our DFT code, r²SCAN single point (6 atoms, 72 k-points): 6 s on 4 vCPUs (AMD EPYC).", "Our DFT code, HSE06 single point with band energies (6 atoms, 135 k-points, bands at 6 k-points): 2.0 min on 16 vCPUs (AMD EPYC).", "Our DFT code, r²SCAN single point with band energies (6 atoms, 144 k-points, bands at 4 k-points): 7 s on 4 vCPUs (AMD EPYC).", "Our DFT code, r²SCAN DFPT Γ-point phonons, permittivity and Born charges with their ground state (6 atoms, 162 k-points, further k-points of its own for the field's response): 33 s on 16 vCPUs (AMD EPYC).", "pydefect, finite-size charge corrections, 22 runs: 2 to 4 s each on 4 vCPUs (AMD EPYC), summing to 60 s.", "Its runs, timed or not, include those on the perfect crystal, and any on an element, but not those behind its hull of competing phases."]}}